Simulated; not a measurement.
{"material": "P6₃/mmc Zr(0001) on P4₂/mnm CoGa₃(111)", "family": "joints between two conductors", "design": {"substrate": "CoGa3", "film": "Zr", "fit": 1}, "method": "One abrupt interface between two stoichiometric slabs in vacuum, at 0 K, with the film strained to the substrate. Indices are on the axes of each space group's standard setting. Each crystal was relaxed beforehand in r²SCAN+rVV10 in VASP. The learned potential PET-MAD ranked its faces and endings, and with D3 chose the arrangement, and but for magnetic metals and some other magnets set the film's thinning and inner displacements and each slab's far face, which DFT holds as they are. On earlier builds of our DFT code (PAW, 480 eV, dipole correction), r²SCAN+rVV10 first relaxed up to 6 Å on each side of the interface, and the same atoms of each slab alone, for up to three pairs of endings. The values are those of the pair with the highest work of separation less the cost of its two cuts, which is the potential's less what the bare slabs gain in DFT.", "check_against_measurements": {"summary": "The works were compared with published values for 30 pairs. The 6 pairs of solid elements, whose values rest on estimated surface energies, were 0.27 J/m² off (root mean square), but the 24 of a metal on a carbide, nitride or boride, mostly measured as liquid drops and then raised by 28% (the median by which the solid metals' calculated surface energies exceed their liquids' measured surface tensions), were 1.3 J/m² too high on average, and their differences hardly beat predicting none (1.15 against 1.26 J/m²). The work functions of 41 faces, nearly all of elements, were 0.31 eV off, and 0.11 eV too low on average. Works between other compounds, and the distance, are unchecked. About a fifth of the library was added after this comparison: most of its magnets, ordered alloys and semimetals, every crystal of over 24 atoms, and those with Pr, Nd or a noble gas.", "properties": {"work of separation": {"bar": "missed, with an error in a change of 1.18 J/m², against a bar of 0.45 and 1.44 for predicting no change", "least_change_taken_as_resolved": "1.45 J/m²"}, "contact potential": {"bar": "missed, with an error in a change of 0.41 eV, against a bar of 0.30 and 0.82 for predicting no change", "least_change_taken_as_resolved": "0.45 eV"}}}, "warnings": ["Nothing tests how far the two crystals would react in time, or whether this interface could be grown. Other faces, endings or oxygen contents can give very different values."], "caution": "Some of these results are doubtful; see the notes after them.", "substrate": {"formula": "CoGa3", "space_group": "P4_2/mnm", "lattice_lengths_A": [6.161, 6.161, 6.355], "face": "(111)", "cells_in_the_ending": 1, "outer_planes_before_relaxing": "Ga₃, Ga at 0.3 Å, CoGa₂ at 1.1 Å, Co₂Ga₃ at 1.9 Å", "on_the_relaxed_bare_face": "each element's outermost atom lies at a depth of 0.0 Å for Ga and 1.5 Å for Co", "bare_work_function_eV": 4.43}, "film": {"formula": "Zr", "space_group": "P6_3/mmc", "lattice_lengths_A": [3.236, 3.236, 5.14], "face": "(0001)", "cells_in_the_ending": 1, "outer_planes_before_relaxing": "Zr, Zr at 2.6 Å", "note": "The lattice lengths are the unstrained crystal's, and the bare levels the strained film's.", "bare_work_function_eV": 4.31}, "fit": "7 cells of Zr(0001) on 1 of CoGa₃(111), with [1-540] along [1-10], in 67.1 Å² and 99 atoms; the film is strained by +3.9% and +1.8% in the plane and −1.8% along its normal", "values": {"work_of_separation_J_per_m2": 3.34, "shortest_distance_across_A": 2.76, "contact_potential_eV": -0.12}, "standard_errors": {"work_of_separation_J_per_m2": 0.01, "contact_potential_eV": 0.1, "shortest_distance_across_A": 0.08}, "definitions": {"work_of_separation_J_per_m2": "The energy to part the interface into two relaxed slabs, with the film still strained.", "shortest_distance_across_A": "The shortest distance between an atom of the substrate and one of the film.", "contact_potential_eV": "The film's work function less the substrate's, on the bare faces that join.", "standard_errors": "Rough allowances for tied endings, a field in a slab, charge in r²SCAN's bands or a semimetal's gap on the k-mesh. They aren't statistical, and leave out the method's own error."}, "search": ["the learned potential PET-MAD, with D3's dispersion, relaxed 64 placings of 3 pairs of endings, and has a work of separation of 3.51 J/m² for this one", "CoGa₃ ends, before relaxing and in one cell of its face, in Ga₃, Ga at 0.3 Å, CoGa₂ at 1.1 Å, Co₂Ga₃ at 1.9 Å", "Zr ends, before relaxing and in one cell of its face, in Zr, Zr at 2.6 Å"], "other_endings": ["in the same DFT with CoGa₃ ending in CoGa₂, Co₂Ga₃ at 0.9 Å, Ga at 1.1 Å, CoGa₂ at 1.8 Å, which ranks 0.02 J/m² behind: contact potential −0.33 eV and work of separation 3.33 J/m², with a bare work function of 4.64 eV for CoGa₃ and Zr–Co nearest across (its joined cell's furthest atom, of Ga, moved 1.03 Å)", "in the same DFT with CoGa₃ ending in Ga₂, CoGa₂ at 1.0 Å, Co₂Ga₃ at 1.8 Å, Ga at 2.0 Å (the cut goes through a plane of Ga₄, and leaves it partly filled, with Ga₂), which ranks 0.08 J/m² behind: contact potential −0.19 eV and work of separation 3.35 J/m², with a bare work function of 4.50 eV for CoGa₃ and Zr–Co nearest across (its joined cell's furthest atom, of Ga, moved 2.09 Å; less sure, for a rearranged joined cell and a rearranged bare slab)", "another pair of endings ties with the first, in this ranking or in the potential's alone, so its values could have come first"], "bonding": "shortest distance across 2.76 Å (Zr–Ga, the film's atom first); contacts within 1.17 times their covalent radii and 0.7 Å of both atoms' shortest: Zr–Ga 35.8 per nm² at 2.76–3.29 Å, Zr–Co 4.5 per nm² at 2.87–3.33 Å", "structure": {"cell_A": [[8.713, 0.0, 0.0], [4.356, 7.705, 0.0], [0.0, 0.0, 38.4]], "symbols": "Ga Ga Co Ga Co Co Ga Ga Ga Co Ga Ga Ga Ga Ga Ga Ga Ga Co Ga Co Co Ga Ga Ga Co Ga Ga Ga Ga Ga Ga Ga Ga Co Ga Co Co Ga Ga Ga Co Ga Ga Ga Ga Ga Ga Ga Ga Co Ga Co Co Ga Ga Ga Co Ga Ga Ga Ga Ga Ga Zr Zr Zr Zr Zr Zr Zr Zr Zr Zr Zr Zr Zr Zr Zr Zr Zr Zr Zr Zr Zr Zr Zr Zr Zr Zr Zr Zr Zr Zr Zr Zr Zr Zr Zr", "substrate_atoms": 64, "positions_from_the_learned_potential_A": [[5.74, 3.4, 6.67], [2.98, 3.41, 6.67], [4.36, 1.48, 6.84], [8.71, 6.75, 6.99], [9.99, 4.72, 7.58], [7.43, 4.72, 7.57], [6.59, 0.8, 7.12], [2.12, 0.8, 7.11], [8.72, 2.71, 7.43], [8.71, 0.44, 8.1], [11.73, 6.14, 8.17], [5.7, 6.13, 8.18], [4.35, 1.73, 9.08], [6.55, 3.49, 9.27], [2.16, 3.5, 9.27], [8.71, 5.34, 9.43], [1.37, 0.91, 10.01], [7.34, 0.91, 10.01], [4.36, 6.61, 10.34], [4.36, 4.31, 10.78], [5.71, 2.28, 11.06], [3.0, 2.28, 11.06], [6.53, 6.14, 10.99], [10.89, 6.14, 10.99], [4.36, 0.28, 11.29], [8.71, 5.69, 11.72], [7.39, 3.65, 11.96], [10.03, 3.65, 11.96], [4.36, 7.01, 12.67], [2.18, 1.07, 12.84], [6.53, 1.07, 12.84], [4.36, 2.84, 13.0], [10.03, 6.21, 13.71], [7.39, 6.21, 13.71], [8.71, 4.16, 13.95], [8.71, 1.87, 14.42], [5.71, 7.55, 14.63], [11.72, 7.55, 14.63], [2.18, 3.69, 14.63], [6.53, 3.69, 14.63], [4.35, 5.54, 14.85], [4.35, 3.24, 15.27], [2.98, 1.2, 15.58], [5.74, 1.2, 15.58], [8.72, 4.45, 16.34], [11.04, 6.37, 16.54], [6.41, 6.38, 16.53], [8.73, 0.44, 16.69], [5.66, 3.82, 17.16], [2.95, 3.71, 17.22], [4.37, 1.71, 17.41], [8.73, 7.1, 17.63], [10.06, 5.14, 18.21], [7.34, 5.11, 18.19], [6.73, 1.68, 18.25], [2.22, 1.39, 18.4], [8.96, 3.25, 19.27], [8.75, 0.78, 19.06], [11.05, 7.05, 19.59], [5.84, 6.61, 19.44], [4.51, 1.4, 19.81], [5.81, 3.97, 19.73], [3.13, 4.4, 19.7], [8.62, 6.06, 19.96], [9.39, 7.63, 31.73], [5.63, 1.74, 29.34], [9.4, 7.64, 26.77], [5.73, 1.82, 24.31], [9.4, 7.64, 22.07], [4.41, 3.23, 31.73], [5.01, 5.05, 29.34], [4.42, 3.24, 26.77], [4.97, 5.08, 24.36], [4.36, 3.24, 21.96], [1.92, 1.03, 31.73], [2.52, 2.84, 29.34], [1.93, 1.04, 26.77], [2.49, 2.74, 24.25], [1.8, 1.2, 21.38], [10.01, 4.33, 31.73], [10.61, 6.15, 29.34], [10.02, 4.34, 26.77], [10.67, 6.06, 24.3], [10.0, 4.35, 21.79], [7.52, 2.13, 31.73], [8.12, 3.95, 29.34], [7.53, 2.14, 26.77], [8.12, 3.9, 24.22], [7.35, 1.9, 21.27], [6.9, 5.43, 31.73], [7.5, 7.25, 29.34], [6.91, 5.44, 26.77], [7.38, 7.3, 24.25], [6.85, 5.39, 21.91], [3.79, 6.53, 31.73], [8.74, 0.64, 29.34], [3.8, 6.54, 26.77], [8.72, 0.72, 24.09], [3.99, 6.53, 21.73]], "relaxed_positions_A": [[5.74, 3.4, 6.67], [2.98, 3.41, 6.67], [4.36, 1.48, 6.84], [8.71, 6.75, 6.99], [9.99, 4.72, 7.58], [7.43, 4.72, 7.57], [6.59, 0.8, 7.12], [2.12, 0.8, 7.11], [8.72, 2.71, 7.43], [8.71, 0.44, 8.1], [11.73, 6.14, 8.17], [5.7, 6.13, 8.18], [4.35, 1.73, 9.08], [6.55, 3.49, 9.27], [2.16, 3.5, 9.27], [8.71, 5.34, 9.43], [1.37, 0.91, 10.01], [7.34, 0.91, 10.01], [4.36, 6.61, 10.34], [4.36, 4.31, 10.78], [5.71, 2.28, 11.06], [3.0, 2.28, 11.06], [6.53, 6.14, 10.99], [10.89, 6.14, 10.99], [4.36, 0.28, 11.29], [8.71, 5.69, 11.72], [7.39, 3.65, 11.96], [10.03, 3.65, 11.96], [4.36, 7.01, 12.67], [2.18, 1.07, 12.84], [6.53, 1.07, 12.84], [4.36, 2.84, 13.0], [10.03, 6.21, 13.71], [7.39, 6.21, 13.71], [8.71, 4.16, 13.95], [8.71, 1.87, 14.42], [5.71, 7.55, 14.63], [11.72, 7.55, 14.63], [2.18, 3.69, 14.63], [6.53, 3.69, 14.63], [4.36, 5.54, 14.86], [4.35, 3.22, 15.28], [3.01, 1.16, 15.57], [5.75, 1.19, 15.6], [8.72, 4.39, 16.37], [11.11, 6.4, 16.61], [6.36, 6.4, 16.58], [8.73, 0.51, 16.71], [5.65, 3.8, 17.18], [2.95, 3.7, 17.21], [4.36, 1.69, 17.41], [8.74, 7.08, 17.64], [10.08, 5.12, 18.23], [7.34, 5.08, 18.2], [6.74, 1.68, 18.29], [2.19, 1.4, 18.4], [8.94, 3.25, 19.34], [8.75, 0.75, 19.13], [11.07, 6.99, 19.63], [5.84, 6.6, 19.48], [4.48, 1.39, 19.79], [5.87, 3.95, 19.77], [3.14, 4.31, 19.72], [8.61, 6.02, 19.97], [9.36, 7.61, 31.78], [5.6, 1.72, 29.39], [9.37, 7.62, 26.82], [5.73, 1.85, 24.35], [9.35, 7.65, 22.09], [4.38, 3.21, 31.78], [4.98, 5.03, 29.39], [4.39, 3.22, 26.82], [4.92, 5.05, 24.41], [4.4, 3.21, 21.99], [1.89, 1.01, 31.78], [2.49, 2.82, 29.39], [1.9, 1.02, 26.82], [2.49, 2.75, 24.3], [1.77, 1.26, 21.44], [9.98, 4.31, 31.78], [10.58, 6.13, 29.39], [9.99, 4.32, 26.82], [10.62, 6.1, 24.36], [10.07, 4.41, 21.85], [7.49, 2.11, 31.78], [8.09, 3.92, 29.39], [7.5, 2.12, 26.82], [8.14, 3.87, 24.27], [7.33, 1.84, 21.37], [6.87, 5.41, 31.78], [7.47, 7.23, 29.39], [6.88, 5.42, 26.82], [7.33, 7.34, 24.29], [6.85, 5.38, 22.0], [3.76, 6.51, 31.78], [8.72, 0.62, 29.39], [3.77, 6.52, 26.82], [8.7, 0.73, 24.15], [3.99, 6.52, 21.81]], "largest_force_eV_per_A": 0.025}, "notes_on_the_results": {"warnings": [""]}, "run_times": ["structure search with the learned potential PET-MAD and D3 (99 atoms): 289 s on 16 vCPUs (AMD EPYC).", "r²SCAN+rVV10 relaxation of a slab in our DFT code, 6 runs (64 to 99 atoms): 57 to 185 s each on 16 vCPUs (AMD EPYC, Intel Xeon).", "r²SCAN+rVV10 single point of a slab in our DFT code, 6 runs (64 to 99 atoms): 63 to 254 s each on 16 vCPUs (AMD EPYC, Intel Xeon).", "r²SCAN+rVV10 relaxation of a slab in our DFT code (35 atoms): 87 s on 16 vCPUs (AMD EPYC).", "r²SCAN+rVV10 single point of a slab in our DFT code (35 atoms): 85 s on 16 vCPUs (AMD EPYC).", "r²SCAN+rVV10 single point of a slab in our DFT code, 6 runs (64 to 99 atoms): 58 to 472 s each on 16 vCPUs (AMD EPYC, Intel Xeon).", "r²SCAN+rVV10 single point of a slab in our DFT code, 2 runs (35 atoms): 61 to 131 s each on 8 vCPUs (Intel Xeon).", "r²SCAN+rVV10 relaxation of a slab in our DFT code (35 atoms): 56 s on 8 vCPUs (Intel Xeon)."]}